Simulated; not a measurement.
{"formula": "BaLa3Mn4O12", "space_group": "Im-3m", "property": "electric field gradients and quadrupole couplings", "method": {"name": "r²SCAN+U (U = 1.7 eV on Mn)", "program": "dft", "known_error": "In our tests on 74 crystals, none a known magnet or with a U, 83 quadrupole couplings lay typically 10% from the measured ones, but small ones can be far off, and in four salts with nearly degenerate d orbitals Fe's Mössbauer splittings were mostly 1.6 to 3 times too large."}, "notes": ["The gradients are for atoms at rest. Vzz is the tensor's principal value of largest size. A coupling is the size of eQVzz/h, for the isotope's tabulated quadrupole moment Q (Stone, IAEA, INDC(NDS)-0833, 2021).", "The gradients are those of the magnetic state, whose order, uneven filling of the orbitals or slight distortion can give a site a gradient or an asymmetry that the structure's symmetry forbids. Where it makes a site's atoms differ, the largest is given. An NQR line leaves out the hyperfine field of that order, which would split it.", "The remaining notes are on the crystal's structure and ground state.", "r²SCAN+U can choose the wrong magnetic order, or give one to a crystal that really has none."], "caution": "Some of these results are doubtful; see the notes after them.", "values": {"sites": {"Ba": {"Vzz_1e21_V_per_m2": 0.0}, "La": {"Vzz_1e21_V_per_m2": 5.9, "asymmetry": 0.0, "isotope": "139La", "quadrupole_coupling_size_MHz": 29.4, "highest_NQR_line_MHz": 6.3}, "Mn": {"Vzz_1e21_V_per_m2": 0.74, "asymmetry": 0.0, "Vzz_axis": "along ⟨111⟩", "isotope": "55Mn", "quadrupole_coupling_size_MHz": 5.94, "highest_NQR_line_MHz": 1.78}, "O": {"Vzz_1e21_V_per_m2": 7.42, "asymmetry": 0.2, "isotope": "17O", "quadrupole_coupling_size_MHz": 4.59, "highest_NQR_line_MHz": 1.37}}}, "structure": {"cell": {"a": 7.813}, "sites": [["Ba", "2a", 0, 0, 0], ["La", "6b", 0, 0.5, 0.5], ["Mn", "8c", 0.25, 0.25, 0.25], ["O", "24h", 0, 0.2563, 0.2563]], "relaxed_in": "r²SCAN+U (U = 1.7 eV on Mn)", "starting_structure": "a calculated one from the Alexandria database"}, "ground_state": {"method": "r²SCAN+U", "program": "dft", "energy_above_hull_meV_per_atom": 7, "magnetic_order": "ferromagnetic"}, "notes_on_the_results": {"notes": ["Among the atoms of Mn, Vzz lies along 4 different directions.", "By Löwdin's projections, Mn's d orbitals hold 5.05 electrons, and dxy + dx²−y² − (dxz + dyz)/2 − dz² is −0.01, with z along the axis of Vzz. These counts move charge from anions to cations, so they compare only between sites with like neighbours, and to about 0.03 electron. A positive imbalance makes Vzz more positive, but uneven p orbitals, which aren't counted, often outweigh it.", "At La and O, a coarser mesh of k-points may change the gradient by up to a quarter, or by 0.04 × 10²¹ V/m² where it is small.", "The remaining notes are on the crystal's structure and ground state.", "The crystal lies 7 meV per atom above another structure of this formula, one from the Materials Project in space group R-3c.", "The Mn ions lie on a symmetry axis and, by a rough count from the net moment, may have their d level partly filled, and no run started from a Jahn–Teller distortion that alternates from ion to ion. So r²SCAN+U could have missed a gap that needs such a distortion, or an order of the orbitals or charges.", "The electrons with a U may settle in several states, and this is the lowest that a search found in this cell.", "The crystal comes out as a metal with its U, which suits insulators: a U favours moments, and an order of charges or orbitals that would open a gap can be missed."]}, "run_times": {"this_property": ["r²SCAN+U single point with electric field gradients, 2 runs (20 atoms, spin-polarised): 14 s (8×8×8 k-mesh) and 22 s (10×10×10 k-mesh) on 16 vCPUs (AMD EPYC).", "r²SCAN+U single point (20 atoms, 8×8×8 k-mesh, spin-polarised): 23 s on 16 vCPUs (AMD EPYC).", "Together these used 16 vCPU-minutes."]}}